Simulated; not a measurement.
{"formula": "HfB2", "space_group": "P6/mmm", "property": "the elastic constants, and the bulk, shear and Young's moduli", "method": {"name": "small strains, starting from the crystal as relaxed in r²SCAN", "program": "VASP 6.6.1", "run_in": "r²SCAN", "as_run": ["VASP strained the relaxed crystal, in r²SCAN."], "in_general": "The cell is strained slightly along each independent direction, its atoms are relaxed, and the elastic constants are read from the stresses, in the ground state's own method and magnetic order. The moduli are Hill's means for a dense polycrystal at 0 K. They say how a perfect crystal gives at first, and nothing of when it yields or breaks. Our DFT code, VASP or ABINIT gives the forces and stresses, and our own scripts fit the constants to them. Outside our DFT code they also relax the atoms, and they correct VASP's stress for its cutoff."}, "notes": ["VASP strained the relaxed crystal, in r²SCAN."], "structure": {"cell": {"a": 3.136, "c": 3.482}, "sites": [["Hf", "1a", 0, 0, 0], ["B", "2d", "1/3", "2/3", 0.5]], "relaxed_in": "r²SCAN", "starting_structure": "a measured one from the Crystallography Open Database"}, "values": {"bulk_modulus_in_GPa": 262, "shear_modulus_in_GPa": 253, "Young's_modulus_in_GPa": 575}, "notes_on_the_results": {"notes": ["Elastic constants in GPa (atoms relaxed under strains of about 2%, x along a and y in the plane of a and b): C₁₁ = 623, C₁₂ = 66.3, C₁₃ = 129, C₃₃ = 468, C₄₄ = 271.", "A polycrystal, by Hill's mean: bulk modulus 262 GPa, shear modulus 253 GPa, Young's modulus 575 GPa, Poisson's ratio 0.13."]}, "run_times": {"this_calculation": ["The learned potential PET-OMat, finite-difference Hessian to precondition DFT's relaxation, 4 runs (3 atoms): 1 to 9 s each on 4 vCPUs, summing to 19 s.", "VASP, r²SCAN relaxation in a fixed cell for the elastic constants, 4 runs (3 atoms, 11,109 k-points): from 37 s (1 step) to 5.5 min (2 steps) on 16 vCPUs, summing to 11 min.", "Together these used 2.9 vCPU-hours."]}}